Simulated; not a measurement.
{"formula": "HfCo4B4", "space_group": "P4_2/n", "property": "Bader charges", "method": {"name": "r²SCAN, with Bader's analysis of the density", "program": "our DFT code", "known_error": "In our tests on over 100 crystals, our DFT code's and VASP's mean charges of an element differed by 0.01 e in the median, and by about 0.3 e at most, in perchlorates, where our DFT code's match a calculation with all the electrons."}, "notes": ["A Bader charge is not an oxidation state: in a salt it's usually smaller, and in an alloy it also counts how the atoms share the space.", "Our own script averages the atoms' charges, and gives any maximum of the density on a bond between two like atoms of a non-metal or metalloid to those atoms.", "Electrons between the atoms, as in an electride, count as an atom's unless the density has a maximum there.", "The values leave out spin–orbit coupling.", "The remaining notes are on the crystal's structure and ground state.", "r²SCAN puts the magnetic metals Cr, Fe and Co too low in energy beside many of their compounds, so one that has been made can seem unstable, most of all where that element is among its competing phases.", "r²SCAN can give a metal moments that are too large, or that the real one lacks, and can choose the wrong order."], "structure": {"origin_choice": 2, "cell": {"a": 4.928, "c": 6.752}, "sites": [["Hf", "2a", 0.25, 0.25, 0.25], ["Co", "8g", 0.0011, 0.2225, 0.6164], ["B", "8g", 0.072, 0.7747, 0.0842]], "relaxed_in": "r²SCAN", "starting_structure": "a calculated one from the Alexandria database"}, "values": {"mean_charges_e": {"Hf": 1.95, "Co": -0.09, "B": -0.4}, "mean_basin_volumes_Å3": {"Hf": 11.7, "Co": 9.9, "B": 7.7}}, "ground_state": {"method": "r²SCAN", "program": "our DFT code", "energy_above_hull_meV_per_atom": 51, "magnetic_order": "antiferromagnetic"}, "notes_on_the_results": {"notes": ["The remaining notes are on the crystal's structure and ground state.", "The crystal's relaxation began in space group P4_2/nmc with 18 atoms in the primitive cell, and didn't keep that symmetry."]}, "run_times": {"this_property": ["Our DFT code, r²SCAN single point with Bader charges (36 atoms, 245 k-points, spin-polarised): 93 s on 16 vCPUs (Intel Xeon)."]}}